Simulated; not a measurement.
{"formula": "LiAuC2", "space_group": "P-6m2", "property": "spin–orbit splittings at the band edges", "method": {"name": "r²SCAN with spin–orbit coupling", "program": "dft", "known_error": "In our tests on 11 semiconductors with no atom heavier than tellurium, r²SCAN's split-off energies were typically 5% under the measured ones (in Carrier and Wei, arXiv:cond-mat/0403409), while its gaps are usually too narrow, and its spin splittings have had only one test against measurement (Sakano et al., arXiv:1205.3005)."}, "notes": ["The bands, and so the gap, were made self-consistent with spin–orbit coupling, with no atom moved.", "The remaining notes are on the crystal's structure and ground state.", "In an intermetallic compound, boride, carbide or silicide of a transition metal, the gap in r²SCAN can be too wide as well as too narrow.", "With spin–orbit coupling a gap in r²SCAN is usually too narrow, so it needn't be nearer the real one than the gap without."], "structure": {"cell": {"a": 3.786, "c": 5.2}, "sites": [["Li", "1a", 0, 0, 0], ["Au", "1d", "1/3", "2/3", 0.5], ["C", "2h", "1/3", "2/3", 0.1191]], "relaxed_in": "r²SCAN", "starting_structure": "a calculated one from the Materials Project"}, "values": {"r²SCAN_gap_without_the_coupling_eV": 1.53, "r²SCAN_gap_with_the_coupling_eV": 1.28, "valence_top_at": "A", "conduction_bottom_at": "L", "valence_spin_splitting_meV": 0, "valence_spin_splitting_coefficient_α_eV_Å": "under 0.05", "conduction_spin_splitting_meV": 0, "conduction_spin_splitting_coefficient_α_eV_Å": "under 0.05"}, "ground_state": {"method": "r²SCAN", "program": "dft", "energy_above_hull_meV_per_atom": 450, "magnetic_order": "none"}, "notes_on_the_results": {"notes": ["Without the coupling, neither edge is a threefold level that lies clear of the other bands, so no split-off energy is given.", "Spins at the valence edge: the band's two branches lie within 1 meV of each other. Near A they have no splitting that is linear in k, or one with a coefficient under 0.05 eV Å. The fit gives about 0.037, which is too small to be resolved here.", "Spins at the conduction edge: the band's two branches lie within 1 meV of each other. Near L they have no splitting that is linear in k, or one with a coefficient under 0.05 eV Å. The fit gives about 0.041, which is too small to be resolved here."]}, "run_times": {"this_property": ["r²SCAN+SOC single point with band energies (4 atoms, 180 k-points, with a search for the band edges over many further k-points): 15 s on 4 vCPUs (Intel Xeon)."]}}